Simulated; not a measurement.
{"formula": "YMn4Se8", "space_group": "R-3m", "property": "band gap", "method": {"name": "HSE06, without phonons or spin–orbit coupling", "program": "dft", "known_error": "In our tests HSE06 and r²SCAN disagreed on which magnets are half-metals, as on Co₂MnSi and Co₂FeSi, and we have no test of one spin's gap against measurement."}, "notes": ["HSE06 exaggerates a metal's splitting of the spins, and can make a half-metal of one that really has no such gap, or no moments.", "The calculation keeps the crystal's symmetry, so it could miss a gap that needs orbitals or charges to order, or atoms to pair.", "The remaining notes are on the crystal's structure and ground state.", "Without a U, r²SCAN can turn an insulating sulfide or selenide with moments into a metal, as r²SCAN did GaV₄S₈ in our tests, though most such metals had no gap in HSE06 either.", "r²SCAN can give a metal moments that are too large, or that the real one lacks, and can choose the wrong order."], "caution": "The crystal's structure or ground state is in some doubt; see the notes after the results.", "values": {"band_gap_eV": 0.0, "gap_of_one_spin_eV": 2.1}, "structure": {"cell": {"a": 7.434, "c": 19.845}, "sites": [["Y", "3a", 0, 0, 0], ["Mn", "3b", 0, 0, 0.5], ["Mn", "9d", 0.5, 0, 0.5], ["Se", "6c", 0, 0, 0.2348], ["Se", "18h", 0.1644, 0.8356, 0.0942]], "relaxed_in": "r²SCAN", "starting_structure": "a calculated one from the Alexandria database"}, "ground_state": {"method": "r²SCAN", "program": "dft", "energy_above_hull_meV_per_atom": 62, "band_gap_eV": 0.0, "magnetic_order": "ferromagnetic"}, "notes_on_the_results": {"notes": ["It is a half-metal in HSE06: the minority spin has a gap of 2.10 eV, with the Fermi level about 0.7 eV above the gap's lower edge.", "In r²SCAN it is a half-metal too.", "The remaining notes are on the crystal's structure and ground state.", "The Mn ions lie on a symmetry axis and, by a rough count from the net moment, may have their d level partly filled, and no run started from a Jahn–Teller distortion that alternates from ion to ion. So r²SCAN could have missed a gap that needs such a distortion, or an order of the orbitals or charges."]}, "run_times": {"this_property": ["HSE06 single point with band energies (13 atoms, 4×4×4 k-mesh, bands at 4 k-points, spin-polarised): 99 s on 16 vCPUs (AMD EPYC).", "HSE06 single point with band energies (13 atoms, 4×4×4 k-mesh, bands at 4 k-points, spin-polarised): 69 s on 32 vCPUs (AMD EPYC).", "PBEsol+U single point, 2 runs (13 atoms, 2×2×2 k-mesh, spin-polarised): 5 to 7 s each on 4 vCPUs (AMD EPYC).", "PBEsol+U search for the lowest filling of the orbitals (13 atoms, 2×2×2 k-mesh, spin-polarised, light settings): 10 s on 4 vCPUs (AMD EPYC).", "Together these used 65 vCPU-minutes."]}}